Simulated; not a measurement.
{"formula": "La6RhIrPt2", "space_group": "R3", "property": "Bader charges", "method": {"name": "r²SCAN, with Bader's analysis of the density", "program": "our DFT code", "known_error": "In our tests on over 100 crystals, our DFT code's and VASP's mean charges of an element differed by 0.01 e in the median, and by about 0.3 e at most, in perchlorates, where our DFT code's match a calculation with all the electrons."}, "notes": ["A Bader charge is not an oxidation state: in a salt it's usually smaller, and in an alloy it also counts how the atoms share the space.", "Our own script averages the atoms' charges, and gives any maximum of the density on a bond between two like atoms of a non-metal or metalloid to those atoms.", "Electrons between the atoms, as in an electride, count as an atom's unless the density has a maximum there.", "The values leave out spin–orbit coupling."], "values": {"mean_charges_e": {"La": 1.28, "Rh": -1.81, "Ir": -2.03, "Pt": -1.91}, "mean_basin_volumes_Å3": {"La": 28.1, "Rh": 33.8, "Ir": 35.7, "Pt": 36.5}}, "structure": {"cell": {"a": 7.288, "c": 20.268}, "sites": [["La", "9b", 0.0055, 0.3485, 0], ["La", "9b", 0.0125, 0.6818, 0.8335], ["Rh", "3a", 0, 0, 0.747], ["Ir", "3a", 0, 0, 0.2471], ["Pt", "3a", 0, 0, 0.423], ["Pt", "3a", 0, 0, 0.922]], "relaxed_in": "r²SCAN", "starting_structure": "a calculated one from the Alexandria database"}, "ground_state": {"method": "r²SCAN", "program": "our DFT code", "energy_above_hull_meV_per_atom": 46, "magnetic_order": "none"}, "run_times": {"this_property": ["Our DFT code, r²SCAN single point with Bader charges (10 atoms, 324 k-points): 22 s on 16 vCPUs (AMD EPYC)."]}}